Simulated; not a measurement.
{"formula": "TiCoSi", "space_group": "Pnma", "property": "vacancy", "of": {"defect": "Si vacancy", "charge": 0}, "method": {"name": "r²SCAN supercell, relaxed in a fixed cell", "program": "dft", "known_error": "In 25 pure metals the vacancy's energy was 0.3 eV from the measured one on average and up to 1.1 eV off; no alloy or metallic compound was checked, and of magnetic compounds only two oxides, whose O vacancies were 0.3 and 0.9 eV too high."}, "notes": ["It is in a ferromagnetic supercell of 72 atoms that repeats every 9.9 Å.", "In the compound the chemical potential of Si is at most its element's, and wherever it is lower, the vacancy costs less by as much.", "The remaining notes are on the crystal's structure and ground state.", "r²SCAN can give a metal moments that are too large, or that the real one lacks, and can choose the wrong order."], "caution": "The crystal's structure or ground state is in some doubt; see the notes after the results.", "values": {"formation_energy_with_its_atom_put_in_its_element_eV": 4.08, "the_same_with_no_atom_moved_eV": 4.45, "element_as": "Si (space group Fd-3m)", "change_of_net_moment_muB": -3.7}, "structure": {"cell": {"a": 6.064, "b": 3.732, "c": 6.822}, "sites": [["Ti", "4c", 0.0109, 0.25, 0.1922], ["Co", "4c", 0.1498, 0.25, 0.5626], ["Si", "4c", 0.276, 0.25, 0.8856]], "relaxed_in": "r²SCAN", "starting_structure": "a calculated one from the Materials Project"}, "ground_state": {"method": "r²SCAN", "program": "dft", "energy_above_hull_meV_per_atom": 0, "magnetic_order": "ferromagnetic"}, "notes_on_the_results": {"notes": ["Relaxing moves the nearest atoms: 4 Co by between 0.13 Å inwards and 0.07 Å outwards; 5 Ti by 0.08 to 0.18 Å inwards.", "A learned potential (PET-OMat) gave DFT its first guess, and found no other low minimum by pushing the atoms around this vacancy.", "The remaining notes are on the crystal's structure and ground state.", "Learned potentials relaxed some other structures of this formula and put them higher, and DFT didn't calculate them, so one may still be lower."]}, "run_times": {"this_property": ["The learned potential PET-OMat, relaxations of a supercell with a vacancy (71 atoms, 1 defect position): 35 s on 16 vCPUs (AMD EPYC).", "r²SCAN relaxation in a fixed cell (71 atoms, 18 k-points, spin-polarised, 5 steps): 5.4 min on 16 vCPUs (AMD EPYC).", "r²SCAN relaxation in a fixed cell (72 atoms, 18 k-points, spin-polarised, 4 steps): 8 s on one H100 GPU.", "r²SCAN single point, 3 runs (spin-polarised): from 48 s (12 atoms, 108 k-points) to 8.5 min (71 atoms, 18 k-points) on 4 vCPUs, summing to 12 min.", "r²SCAN single point (71 atoms, 160 k-points, spin-polarised): 34 s on one H100 GPU.", "Together these used 2.4 vCPU-hours and 42 s of an H100.", "Its runs, timed or not, include those on the perfect crystal, but not any shared ones behind its element's energy."]}}